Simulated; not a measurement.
{"formula": "Sr3Co4Ge4", "space_group": "I-43m", "property": "magnetocrystalline anisotropy and orbital moments", "method": {"name": "r²SCAN with spin–orbit coupling, by second variation with a local stand-in for r²SCAN's exchange–correlation kernel in the spins' response", "program": "dft", "known_error": "We haven't tested its orbital moments against measurements."}, "notes": ["Orbital moments are means over a site's atoms, within atomic spheres, in second variation, and positive where parallel to the atom's spin.", "The finest k-mesh has 125 points, with 227 empty bands and a smearing of 0.1 eV.", "The remaining notes are on the crystal's structure and ground state.", "r²SCAN puts the magnetic metals Cr, Fe and Co too low in energy beside many of their compounds, so one that has been made can seem unstable, most of all where that element is among its competing phases.", "r²SCAN can give a metal moments that are too large, or that the real one lacks, and can choose the wrong order."], "structure": {"cell": {"a": 7.496}, "sites": [["Sr", "6b", 0, 0.5, 0.5], ["Co", "8c", 0.1299, 0.1299, 0.1299], ["Ge", "8c", 0.3127, 0.3127, 0.3127]], "relaxed_in": "r²SCAN", "starting_structure": "a calculated one from the Alexandria database"}, "values": {"anisotropy_constant_MJ_per_m3": null, "orbital_moments_μB": {"spins along a": {"Co": 0.058}}}, "ground_state": {"method": "r²SCAN", "program": "dft", "energy_above_hull_meV_per_atom": 84, "magnetic_order": "antiferromagnetic"}, "notes_on_the_results": {"notes": ["In the calculated order, spins are parallel out to 2.75 Å, and opposed in all of the Co–Co pairs at 4.53 Å and in none at 5.88 Å. The real crystal's pattern can be another.", "Spin–orbit coupling is added to the collinear state by second variation. In r²SCAN the spin moments within atomic spheres are Co ±1.34 μB.", "The crystal and its order are cubic, so to second order in the coupling no direction is favoured. The fourth-order constant that is left isn't calculated. In a metal it is usually some hundredths of a MJ/m³, but can be much more where an atom has a large orbital moment."]}, "run_times": {"this_property": ["r²SCAN single point with force-theorem magnetic anisotropy (22 atoms, 5×5×5 k-mesh, spin-polarised): 1.8 min on 16 vCPUs (AMD EPYC)."]}}